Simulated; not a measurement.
{"formula": "NaAg2ZnBr6", "space_group": "C2/c", "property": "band gap", "method": {"name": "HSE06, without phonons or spin–orbit coupling", "program": "dft", "known_error": "We have no test on such magnets, and in our tests on 44 magnetic insulators of 3d metals HSE06 missed the measured gap by 0.7 eV on average."}, "notes": ["The least direct gap is taken within one spin.", "HSE06's band edges were sought on its k-mesh, at points where the ground state's bands lie at or near their edges, and where its own levels pointed to a narrower gap. So a place that symmetry doesn't fix is usually taken from those bands, and is only rough.", "Coordinates of k are in the reciprocal axes of the conventional cell.", "The remaining notes are on the crystal's structure and ground state.", "Without a U, r²SCAN+rVV10 can turn an insulating oxide or halide with moments into a metal.", "r²SCAN+rVV10 can give a metal moments that are too large, or that the real one lacks, and can choose the wrong order."], "caution": "The crystal's structure or ground state is in some doubt; see the notes after the results.", "structure": {"cell": {"a": 12.327, "b": 15.172, "c": 6.515, "beta": 114.82}, "sites": [["Na", "4e", 0, 0.0922, 0.25], ["Ag", "8f", 0.1149, 0.4159, 0.0905], ["Zn", "4e", 0, 0.8217, 0.25], ["Br", "8f", 0.1201, 0.239, 0.112], ["Br", "8f", 0.1218, 0.4098, 0.6048], ["Br", "8f", 0.1406, 0.072, 0.7086]], "relaxed_in": "r²SCAN+rVV10", "starting_structure": "a calculated one from the Alexandria database"}, "values": {"band_gap_eV": 0.14, "gap_type": "indirect, but nearly direct", "valence_top_at": "near k = (0.67, 0, −0.5)", "conduction_bottom_at": "Γ", "least_direct_gap_eV": 0.16, "least_direct_gap_at": "zone-boundary point k = (0, 1, 0)", "sizes_of_the_largest_moments_within_atomic_spheres_μB": {"Br": 0.2, "Ag": 0.16}}, "ground_state": {"method": "r²SCAN+rVV10", "program": "dft", "energy_above_hull_meV_per_atom": 59, "band_gap_eV": 0.0, "magnetic_order": "ferromagnetic", "kind_of_order_is_decided_in_this_method": false}, "notes_on_the_results": {"notes": ["Both edges belong to the minority spin.", "The remaining notes are on the crystal's structure and ground state.", "The magnetic order is undecided, since the lowest states are too close to rank with confidence."]}, "run_times": {"this_property": ["HSE06 single point with band energies, 2 runs (20 atoms, 36 k-points, spin-polarised): 42 s (bands at 5 k-points) and 49 s (bands at 16 k-points) on 32 vCPUs (AMD EPYC).", "PBEsol+U single point (20 atoms, 6 k-points, spin-polarised): 6 s on 4 vCPUs (AMD EPYC).", "HSE06 single point (20 atoms, 36 k-points, spin-polarised): 32 s on 32 vCPUs (AMD EPYC).", "Together these used 66 vCPU-minutes."]}}